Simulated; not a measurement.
{"formula": "C6H15BrN3NaO3", "space_group": "P31c", "property": "phonon spectrum", "method": {"name": "harmonic phonons by finite displacements in r²SCAN+rVV10", "program": "The DFT code for the forces and phonopy 4.13 for the interpolation, with our own scripts for the force constants and sums", "known_error": "In our tests of r²SCAN on insulators without moments, the highest optical frequency at Γ, without any longitudinal shift, was typically 1.3% from the measured one (91 crystals) and the entropy at 298 K 1.2% (62), with nine in ten within about 6 and 4%, but one soft polar mode was 30% too low."}, "notes": ["The force constants are from frozen waves at 4 distinct wavevectors, on a superlattice that is at least 15 Å across.", "The LO–TO splitting is from Born charges and ε∞ found by perturbation theory with r²SCAN.", "The optical frequencies at Γ are without the shift of the longitudinal modes.", "The sums over the modes are given whether or not the crystal survives to each temperature, and leave out anharmonicity and thermal expansion.", "An instability between the calculated wavevectors could be missed, as could a weak one to a uniform strain.", "The Debye temperature is that of a Debye spectrum with the same mean frequency, and can lie far from the usual one, which rests on the sound waves.", "The dispersion's lines are in the reciprocal axes of the conventional cell, and run from Γ up to the wave that doubles the primitive cell. A point with * is interpolated, which is least sure for the lowest branches, and can make a real mode imaginary. At ζ = 0 the longitudinal modes have their shift for that direction. Only the lowest and the highest modes are listed, and … stands for the rest.", "The remaining notes are on the crystal's structure and ground state.", "The gap in r²SCAN+rVV10 is typically 20 to 30% too narrow, by our tests."], "structure": {"cell": {"a": 7.984, "c": 8.732}, "sites": [["Na", "2b", "1/3", "2/3", -0.0035], ["C", "6c", 0.1402, 0.4986, 0.4018], ["C", "6c", 0.1619, 0.6909, 0.3509], ["O", "6c", 0.1317, 0.6867, 0.1893], ["N", "6c", 0.0505, 0.3904, 0.8583], ["H", "6c", 0.0565, 0.2695, 0.886], ["H", "6c", 0.0601, 0.4, 0.7422], ["H", "6c", 0.0493, 0.708, 0.4087], ["H", "6c", 0.0913, 0.781, 0.166], ["H", "6c", 0.1461, 0.5043, 0.5274], ["Br", "2a", 0, 0, 0.1014]], "relaxed_in": "r²SCAN+rVV10", "starting_structure": "a measured one from the Crystallography Open Database"}, "values": {"has_imaginary_modes": false, "highest_frequency_cm-1": 3524, "optical_frequencies_at_gamma_cm-1": [52, 52, 71, 73, 85, 85, 99, 99, 106, 106, 107, 107, 125, 125, 128, 156, 156, 169, 170, 170, 195, 203, 203, 221, 221, 227, 230, 260, 260, 269, 273, 273, 275, 285, 285, 288, 288, 299, 308, 357, 357, 368, 368, 389, 389, 389, 397, 403, 403, 496, 496, 502, 502, 510, 513, 545, 552, 561, 578, 579, 579, 595, 595, 745, 745, 749, 749, 778, 787, 863, 863, 867, 867, 921, 924, 942, 942, 949, 949, 990, 990, 994, 1000, 1000, 1011, 1043, 1049, 1074, 1074, 1081, 1081, 1083, 1089, 1140, 1140, 1144, 1144, 1161, 1165, 1203, 1206, 1226, 1230, 1230, 1232, 1232, 1234, 1260, 1260, 1272, 1272, 1324, 1325, 1325, 1330, 1330, 1332, 1345, 1345, 1346, 1348, 1354, 1354, 1406, 1410, 1412, 1412, 1417, 1417, 1439, 1439, 1446, 1452, 1452, 1452, 1602, 1607, 1607, 1608, 1608, 1617, 2996, 2996, 2997, 2997, 3001, 3001, 3006, 3006, 3007, 3007, 3017, 3020, 3427, 3427, 3428, 3428, 3428, 3431, 3457, 3457, 3459, 3459, 3499, 3500, 3519, 3519, 3520, 3520, 3522, 3523], "highest_longitudinal_frequency_at_gamma_cm-1": 3524, "frequencies_at_zone_boundary_cm-1": {"A": [41, 41, 41, 41, 65, 65, 86, 86, 90, 90, 90, 90, 113, 113, 113, 113, 117, 117, 165, 165, 165, 165, 184, 184, 212, 212, 212, 212, 232, 232, 267, 267, 267, 267, 272, 272, 286, 286, 286, 286, 306, 306, 362, 362, 362, 362, 397, 397, 397, 397, 402, 402, 500, 500, 500, 500, 512, 512, 548, 548, 572, 572, 586, 586, 586, 586, 747, 747, 747, 747, 785, 785, 865, 865, 865, 865, 924, 924, 946, 946, 946, 946, 995, 995, 995, 995, 1005, 1005, 1046, 1046, 1078, 1078, 1078, 1078, 1089, 1089, 1142, 1142, 1142, 1142, 1164, 1164, 1206, 1206, 1230, 1230, 1231, 1231, 1231, 1231, 1266, 1266, 1266, 1266, 1328, 1328, 1328, 1328, 1329, 1329, 1348, 1348, 1350, 1350, 1350, 1350, 1408, 1408, 1414, 1414, 1414, 1414, 1446, 1446, 1446, 1446, 1449, 1449, 1607, 1607, 1607, 1607, 1612, 1612, 2997, 2997, 2997, 2997, 3001, 3001, 3006, 3006, 3006, 3006, 3020, 3020, 3428, 3428, 3428, 3428, 3430, 3430, 3458, 3458, 3458, 3458, 3503, 3503, 3520, 3520, 3520, 3520, 3522, 3522], "M": [48, 54, 58, 59, 67, 68, 76, 88, 88, 92, 98, 101, 104, 110, 110, 123, 125, 130, 158, 164, 167, 171, 180, 189, 206, 207, 210, 220, 231, 233, 262, 265, 269, 269, 273, 273, 287, 290, 293, 295, 297, 305, 359, 360, 362, 365, 373, 378, 397, 403, 404, 410, 492, 496, 497, 504, 512, 514, 546, 551, 554, 570, 582, 583, 598, 603, 746, 749, 749, 752, 777, 780, 864, 866, 869, 870, 923, 923, 943, 944, 946, 947, 991, 991, 992, 1002, 1009, 1011, 1046, 1048, 1074, 1076, 1076, 1079, 1092, 1093, 1139, 1141, 1142, 1143, 1162, 1163, 1203, 1204, 1228, 1229, 1231, 1232, 1234, 1234, 1261, 1268, 1271, 1273, 1324, 1324, 1325, 1325, 1329, 1332, 1342, 1343, 1349, 1349, 1354, 1354, 1407, 1410, 1411, 1412, 1414, 1418, 1440, 1444, 1444, 1452, 1452, 1454, 1604, 1604, 1606, 1606, 1608, 1624, 2996, 2997, 2997, 2998, 3001, 3001, 3006, 3006, 3007, 3007, 3019, 3019, 3428, 3428, 3428, 3428, 3428, 3430, 3456, 3459, 3464, 3476, 3496, 3500, 3520, 3520, 3521, 3521, 3522, 3523], "L": [54, 54, 58, 58, 73, 73, 82, 82, 90, 90, 100, 100, 108, 108, 116, 116, 125, 125, 157, 157, 171, 171, 190, 190, 206, 206, 213, 213, 231, 231, 264, 264, 267, 267, 273, 273, 288, 288, 292, 292, 303, 303, 358, 358, 365, 365, 374, 374, 398, 398, 412, 412, 495, 495, 499, 499, 513, 513, 548, 548, 562, 562, 587, 587, 594, 594, 748, 748, 752, 752, 779, 779, 865, 865, 870, 870, 923, 923, 944, 944, 946, 946, 996, 996, 998, 998, 1002, 1002, 1046, 1046, 1076, 1076, 1078, 1078, 1093, 1093, 1140, 1140, 1142, 1142, 1163, 1163, 1205, 1205, 1229, 1229, 1232, 1232, 1234, 1234, 1263, 1263, 1272, 1272, 1324, 1324, 1326, 1326, 1329, 1329, 1342, 1342, 1349, 1349, 1354, 1354, 1408, 1408, 1413, 1413, 1416, 1416, 1446, 1446, 1448, 1448, 1449, 1449, 1604, 1604, 1607, 1607, 1616, 1616, 2997, 2997, 2997, 2997, 3001, 3001, 3006, 3006, 3007, 3007, 3019, 3019, 3428, 3428, 3428, 3428, 3429, 3429, 3458, 3458, 3468, 3468, 3498, 3498, 3520, 3520, 3520, 3520, 3522, 3522]}, "dispersion_cm-1": {"(ζ, 0, 0)": {"ζ = 0": [0, 0, 0, 52, 52, 71, 73, 85, 85, 99, 100, 106, 106, 107, 110, 125, 126, 128, 156, "…", 3519, 3519, 3521, 3521, 3522, 3523], "ζ = 1/4*": [26, 33, 54, 59, 59, 71, 79, 81, 85, 94, 98, 102, 108, 110, 112, "…", 3520, 3521, 3521, 3521, 3523], "ζ = 1/2": [48, 54, 58, 59, 67, 68, 76, 88, 88, 92, 98, 101, 104, 110, 110, 123, "…", 3520, 3521, 3521, 3522, 3523]}, "(ζ, ζ, 0)": {"ζ = 0": [0, 0, 0, 52, 52, 71, 73, 85, 85, 99, 100, 106, 106, 107, 110, 125, 126, 128, 156, "…", 3519, 3519, 3521, 3521, 3522, 3523], "ζ = 1/3*": [56, 58, 58, 59, 67, 67, 79, 79, 88, 98, 101, 101, 107, 107, 110, 116, 129, 129, 159, 166, 168, 168, "…", 3500, 3520, 3520, 3521, 3521, 3521, 3523], "ζ = 1/2": [48, 54, 58, 59, 67, 68, 76, 88, 88, 92, 98, 101, 104, 110, 110, 123, "…", 3520, 3521, 3521, 3522, 3523]}, "(0, 0, ζ)": {"ζ = 0": [0, 0, 0, 52, 52, 73, 77, 85, 85, 99, 99, 106, 107, 107, 108, 125, 125, 128, 156, 156, 169, 170, 170, 197, "…", 3507, 3519, 3519, 3521, 3521, 3522, 3524], "ζ = 1/4*": [22, 22, 38, 51, 51, 72, 78, 86, 86, 96, 96, 101, 108, 108, 111, 121, 121, 124, 160, 160, 169, 169, 173, "…", 3506, 3519, 3519, 3520, 3520, 3522, 3523], "ζ = 1/2": [41, 41, 41, 41, 65, 65, 86, 86, 90, 90, 90, 90, 113, 113, 113, 113, 117, 117, 165, 165, 165, 165, 184, 184, 212, 212, 212, 212, 232, 232, 267, 267, 267, 267, 272, 272, 286, 286, 286, 286, 306, 306, 362, 362, 362, 362, "…", 3430, 3430, 3458, 3458, 3458, 3458, 3503, 3503, 3520, 3520, 3520, 3520, 3522, 3522]}}, "density_of_states": {"bin_width_cm-1": 200, "percent_of_modes": [14, 15, 9, 4, 8, 9, 14, 7, 3, 0, 0, 0, 0, 0, 2, 5, 0, 10]}, "mean_frequency_cm-1": 1208, "mean_frequency_by_element_cm-1": {"Na": 188, "C": 913, "O": 474, "N": 616, "H": 1734, "Br": 85}, "debye_temperature_of_the_mean_frequency_K": 2317, "widest_gap_cm-1": 1372, "branch_groups": [{"branches": 18, "range_cm-1": [0, 135], "kinetic_energy_percent": {"Br": 32, "C": 20, "N": 18, "O": 17}}, {"branches": 12, "range_cm-1": [151, 235], "kinetic_energy_percent": {"Na": 35, "O": 21, "N": 19, "H": 15}}, {"branches": 6, "range_cm-1": [260, 276], "kinetic_energy_percent": {"O": 56, "H": 16, "N": 14}}, {"branches": 6, "range_cm-1": [285, 308], "kinetic_energy_percent": {"O": 37, "N": 29, "H": 26}}, {"branches": 10, "range_cm-1": [356, 414], "kinetic_energy_percent": {"H": 42, "N": 28, "O": 17, "C": 11}}, {"branches": 6, "range_cm-1": [492, 514], "kinetic_energy_percent": {"C": 47, "N": 28, "H": 17}}, {"branches": 8, "range_cm-1": [545, 603], "kinetic_energy_percent": {"H": 77, "C": 14}}, {"branches": 4, "range_cm-1": [745, 752], "kinetic_energy_percent": {"C": 60, "H": 23, "O": 17}}, {"branches": 2, "range_cm-1": [777, 787], "kinetic_energy_percent": {"C": 46, "O": 32, "H": 22}}, {"branches": 4, "range_cm-1": [863, 871], "kinetic_energy_percent": {"C": 62, "H": 26}}, {"branches": 2, "range_cm-1": [921, 927], "kinetic_energy_percent": {"C": 75, "H": 15}}, {"branches": 4, "range_cm-1": [942, 949], "kinetic_energy_percent": {"C": 40, "H": 31, "O": 21}}, {"branches": 6, "range_cm-1": [990, 1012], "kinetic_energy_percent": {"H": 54, "N": 23, "C": 18}}, {"branches": 2, "range_cm-1": [1043, 1049], "kinetic_energy_percent": {"H": 53, "C": 46}}, {"branches": 6, "range_cm-1": [1074, 1093], "kinetic_energy_percent": {"C": 45, "H": 40}}, {"branches": 4, "range_cm-1": [1139, 1145], "kinetic_energy_percent": {"H": 52, "C": 37}}, {"branches": 2, "range_cm-1": [1161, 1167], "kinetic_energy_percent": {"H": 49, "C": 37, "N": 11}}, {"branches": 2, "range_cm-1": [1203, 1208], "kinetic_energy_percent": {"H": 59, "C": 38}}, {"branches": 6, "range_cm-1": [1226, 1235], "kinetic_energy_percent": {"H": 65, "C": 30}}, {"branches": 4, "range_cm-1": [1257, 1275], "kinetic_energy_percent": {"H": 84, "C": 13}}, {"branches": 6, "range_cm-1": [1323, 1332], "kinetic_energy_percent": {"H": 70, "C": 28}}, {"branches": 6, "range_cm-1": [1341, 1355], "kinetic_energy_percent": {"H": 76, "C": 21}}, {"branches": 6, "range_cm-1": [1406, 1418], "kinetic_energy_percent": {"H": 75, "C": 20}}, {"branches": 6, "range_cm-1": [1439, 1454], "kinetic_energy_percent": {"H": 66, "C": 28}}, {"branches": 6, "range_cm-1": [1602, 1624], "kinetic_energy_percent": {"H": 92}}, {"branches": 10, "range_cm-1": [2996, 3007], "kinetic_energy_percent": {"H": 93}}, {"branches": 2, "range_cm-1": [3017, 3020], "kinetic_energy_percent": {"H": 92}}, {"branches": 6, "range_cm-1": [3427, 3431], "kinetic_energy_percent": {"H": 95}}, {"branches": 4, "range_cm-1": [3456, 3480], "kinetic_energy_percent": {"H": 94}}, {"branches": 2, "range_cm-1": [3495, 3507], "kinetic_energy_percent": {"H": 94}}, {"branches": 6, "range_cm-1": [3519, 3524], "kinetic_energy_percent": {"H": 92}}], "zero_point_energy_meV_per_atom": 224.6, "vibrational_free_energy_meV_per_atom": {"50 K": 224, "100 K": 223, "200 K": 218, "298 K": 210, "600 K": 165, "1000 K": 70}, "vibrational_entropy_J_per_K_mol_atoms": {"50 K": 1.0, "100 K": 2.9, "200 K": 6.6, "298 K": 9.9, "600 K": 18.4, "1000 K": 27.1}, "isochoric_heat_capacity_J_per_K_mol_atoms": {"50 K": 1.8, "100 K": 3.9, "200 K": 6.9, "298 K": 9.4, "600 K": 15.1, "1000 K": 18.9}, "isochoric_specific_heat_at_298_K_J_per_g_K": 0.968, "mean_on_site_force_constant_N_per_m": {"Na": 54, "C": 788, "O": 490, "N": 735, "H": 252, "Br": 41}, "rms_displacement_along_one_axis_at_298_K_Å": {"Na": 0.136, "C": 0.123, "O": 0.135, "N": 0.144, "H": 0.196, "Br": 0.141}, "rms_displacement_along_one_axis_at_0_K_Å": {"Na": 0.068, "C": 0.059, "O": 0.068, "N": 0.071, "H": 0.138, "Br": 0.054}, "rms_displacement_by_axis_at_298_K_Å": {"Na": {"c": 0.136, "perpendicular to c": 0.135}, "C": {"c": 0.127, "perpendicular to c": 0.121}, "O": {"c": 0.134, "perpendicular to c": 0.135}, "N": {"c": 0.163, "perpendicular to c": 0.133}, "H": {"c": 0.201, "perpendicular to c": 0.193}, "Br": {"c": 0.159, "perpendicular to c": 0.132}}}, "ground_state": {"method": "r²SCAN+rVV10", "program": "dft", "energy_above_hull_meV_per_atom": 130, "magnetic_order": "none"}, "notes_on_the_results": {"notes": ["The zone's boundary is listed only where a wave doubles the cell. The softest mode there has 31% of its kinetic energy on C, 26% on Br, 17% on N and 13% on O, and moves the atoms mostly perpendicular to c. H moves furthest."]}, "run_times": {"this_property": ["r²SCAN+rVV10 single point, 262 runs: from 9 s (58 atoms, 24 k-points) to 25 s (116 atoms, 12 k-points) on 16 vCPUs (AMD EPYC), summing to 73 min.", "r²SCAN DFPT permittivity and Born charges with their ground state (58 atoms, 3×3×3 k-mesh, further k-points of its own for the field's response): 21 s on 16 vCPUs (AMD EPYC).", "phonopy, phonon spectrum and thermal properties from given force constants (58 atoms): 34 s on 4 vCPUs (AMD EPYC).", "phonopy, phonon density of states from given force constants (58 atoms): 15 s on 4 vCPUs (AMD EPYC).", "phonopy, phonon dispersion from given force constants (58 atoms): 4 s on 4 vCPUs (AMD EPYC).", "Together these used 20 vCPU-hours."]}}